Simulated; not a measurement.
{"formula": "Na3Tl2RuO6", "space_group": "C2/m", "property": "orbital make-up of the electronic states", "method": {"name": "r²SCAN, with Löwdin's projections of the states", "program": "our DFT code", "known_error": "In our tests on 61 crystals, our DFT code and VASP agreed within 0.05 eV on a centre and 1 point on a share nine times in ten, but another choice of orbitals often changes a share by 10 to 60% of itself, and typically moves a centre by 0.1 eV, or by 0.3 for an early metal's d and 0.7 for a metal's p."}, "notes": ["Our DFT code projects the states on free atoms' orbitals, made orthogonal by Löwdin's method, and our own script averages over energy, so counts and shares are approximate.", "A shell's centre is the mean energy of the middle 80% of its filled states, over all its element's atoms, and its marks are the means around their 10% and 90% points. Its count includes its share of the bonds, so a formally empty shell has one too.", "What a shell has below the lowest energy that is counted, as in the 2s bands of N, O and F, is left out, so its count can be short.", "Energies are from the Fermi level, and states are counted down to −12 eV, or −17 for Tl 6s. A shell may have gaps between its marks, so its centre is a mean and needn't be a level. Weight in a distant band can pull a mark far out, and the centre too.", "Densities of states are of both spins, and are converged to about 5%, except beside narrow peaks and in dips. Those at the Fermi level are averaged over about 0.1 eV, so beside a steep edge they take in its tail.", "The rest of the states lies in shells that aren't named, such as most elements' outer s, or in no orbital, as between the atoms. Most metals' empty p shells aren't projected on, so their neighbours' counts and shares take in part of that weight.", "These states are calculated without spin–orbit coupling, which would split Tl 6p.", "The remaining notes are on the crystal's structure and ground state.", "Without a U, r²SCAN can turn an insulating oxide or halide with moments into a metal.", "The magnetic orders were compared without spin–orbit coupling, which is strong on Ru, and can change which is lowest.", "r²SCAN can give a metal moments that are too large, or that the real one lacks, and can choose the wrong order."], "structure": {"cell": {"a": 5.847, "b": 10.108, "c": 5.653, "beta": 110.67}, "sites": [["Na", "2a", 0, 0, 0], ["Na", "4g", 0, 0.3394, 0], ["Tl", "4h", 0, 0.1676, 0.5], ["Ru", "2d", 0, 0.5, 0.5], ["O", "4i", 0.2836, 0, 0.7055], ["O", "8j", 0.2134, 0.357, 0.716]], "relaxed_in": "r²SCAN", "starting_structure": "a calculated one from the Alexandria database"}, "values": {"filled_shells": {"Tl 6s": {"electrons_per_atom": 1.1, "centre_eV": -5.86, "lower_mark_eV": -7.6, "upper_mark_eV": -1.1}, "Tl 6p": {"electrons_per_atom": 0.7, "centre_eV": -4.87, "lower_mark_eV": -6.8, "upper_mark_eV": -2.3}, "Ru 4d": {"electrons_per_atom": 6.0, "centre_eV": -3.57, "lower_mark_eV": -6.6, "upper_mark_eV": -0.6}, "O 2p": {"electrons_per_atom": 5.0, "centre_eV": -4.11, "lower_mark_eV": -6.5, "upper_mark_eV": -2.4}}, "states_at_the_fermi_level_per_eV_per_atom": 0.21, "mean_states_per_eV_per_atom_in_ranges_from_the_fermi_level": {"−1.5 to 0 eV": 0.22, "−0.3 to 0 eV": 0.13, "0 to 0.3 eV": 0.22, "0 to 1.5 eV": 0.23}, "shares_at_the_fermi_level_percent": {"Ru 4d": 64, "O 2p": 26, "Tl 6p": 3, "Tl 6s": 3, "the rest": 4}, "states_at_the_fermi_level_per_eV_per_atom_of_its_element": {"Tl 6s": 0.036, "Tl 6p": 0.042, "Ru 4d": 1.64, "O 2p": 0.11}}, "ground_state": {"method": "r²SCAN", "program": "our DFT code", "energy_above_hull_meV_per_atom": 43, "magnetic_order": "ferromagnetic"}, "notes_on_the_results": {"notes": ["Within 1.5 eV of the Fermi level the density of states, per eV and atom and averaged over about 0.1 eV, is highest (0.48) at −0.95 eV. It stays above half of that from −1.33 to −0.83 eV. Within 1.5 eV of the Fermi level it is lowest (0.047) at −0.65 eV."]}, "run_times": {"this_property": ["Our DFT code, r²SCAN single point with density of states (12 atoms, 448 k-points, 2,548-point k-mesh for the density of states, spin-polarised): 1.8 min on 16 vCPUs (Intel Xeon)."]}}